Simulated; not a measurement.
{"what": "The least recoil energy that knocks GeCl off a surface, as in sputtering and in the ion step of plasma atomic layer etching", "surface": "bare Ge(100), with buckled dimers (p(2×2)), then modified (added Cl: 8 in the cell, or 6.3 per nm²)", "kick": "It's given to the group GeCl, led by its Ge, along the outward normal. All its atoms get the same velocity, whereas a real collision usually hits one. Of a recoil of the Ge alone, only 67% would be the motion of the group as a whole, so its threshold could be quite different.", "series": "Other records change the material, its ending, the modifier, its coverage, the kicked atoms or the angle.", "method": "Born–Oppenheimer molecular dynamics in plane-wave PAW DFT, with r²SCAN in VASP, a cutoff of 400 eV and no dipole correction. It has a shifted 2×2 mesh, Gaussian smearing of 0.08 eV, whose free energy it follows, and the PAW files Cl, Ge and H.", "search": "The kicked atoms are given one common velocity, and the rest start still, at 0 K. Velocity Verlet moves them on VASP's forces, with no thermostat and a time step that keeps each move under about 0.1 Å. As bonds stretch, the electrons are solved again from spin-polarised starts, and a lower state is taken. A trial near the threshold then goes back to about where that state became the lower. The energy that it still gains is added to the outward motion of the kicked atoms and their ligands. A trial ends once the leading atom has turned back, or has come clear, with whatever it carries, by 2.5 Å more than the covalent radii's sum and at least 4 Å, or by 0.8 Å less once it's over the whole slab and pulled by under 0.2 eV/Å. One that does neither in 1.6 ps or 700 steps, or that nears the slab's next image, counts as not leaving. One that is clear counts as leaving if it has energy to spare. That is its kinetic energy along the normal, less the binding that remains and the numerical drift of the total energy, of which a hot molecule, or one with atoms that weren't kicked, is charged only its rise's share. The binding comes from the slab and the fragment calculated apart, each neutral and as it stands. Kicks are tried until one that takes it off and one that doesn't lie within 6%. That assumes that a stronger kick never does less, which can fail where the atom runs into others or can take them with it. Where that seemed likely, a weaker kick was tried too.", "limits": "This is one site and one direction, and counts only the first flight. What leaves is taken to be neutral, and the electrons stay in their lowest state that was found. Their total spin is free to change, which a real flight may be too quick for, and would then cost more. There are no vibrations, which would spread the threshold, and no spin–orbit coupling, which would lower it for a heavy open-shell atom. It isn't the ion energy at which sputtering begins, since an ion passes on only part of its energy, and that has to be turned outwards.", "check_against_measurements": "Three thresholds in r²SCAN were checked against electron-beam damage. A threshold's largest part is the energy to free an atom, which was checked by 24 elements' cohesive energies, without zero-point or spin–orbit terms. In r²SCAN those are a mean of 0.36 eV (6%) off, and the differences between elements 0.51 eV (25%), of which 94% have the right sign. The three thresholds meet the marks that were set beforehand, but those differences miss theirs, of 20%, so a comparison between elemental solids is rough. Ge's own cohesive energy is 3.89 eV, 0.8% over its sublimation enthalpy at 298 K (CODATA, 1989). Its bonds to other elements weren't checked.", "slab": "Cl₈Ge₅₆H₁₆, over 128 Å². The slab was cut from the bulk crystal, with 7 atomic layers and an H-capped back. The lowest 2 layers and their H are held. Of the surface before its modification: The p(2×2) buckling stands in for the real face's closely related c(4×2). The modified layer is the lowest, in r²SCAN+rVV10 in our DFT code, of those that learned potentials proposed after 8,710 trial structures. A plasma leaves a layer that is less ordered, and often thicker. Its lattice is r²SCAN+rVV10's, from our DFT code. Its free atoms were relaxed in r²SCAN in VASP, to a largest force of 0.04 eV/Å.", "threshold_in_r²SCAN": {"eV": 6.34, "between_eV": [6.247, 6.591], "found": "where the spare energy vanishes, by interpolation", "the_Ge_leaves_just_above_it_as": "GeCl", "ratio_to_the_frozen_removal_energy": 1.32}, "the_kicked_atoms": {"about": "In r²SCAN, before the kick. Bonds are judged by distance, up to 1.25 times the covalent radii's sum, but none is counted between a compound's cations, and only one for an H on a non-metal. Bader's charges scatter by about 0.1 e between like atoms, and divide a bond between the host's own atoms unreliably.", "kicked_mass_Da": 108.1, "depth_of_the_Ge_under_the_highest_atom_Å": 2.03, "bonds_to_the_rest_Å": {"Ge–Ge": [2.45, 2.45, 2.52]}, "bonds_within_the_group_Å": {"Ge–Cl": [2.16]}, "Bader_charges_e": {"the_kicked_Ge": 0.48, "the_whole_group": -0.01, "mean_of_the_atoms_that_hold_it": {"Ge": 0.15}}, "the_slab's_gap_on_these_k_points_eV": 1.34}, "frozen_removal_energy": {"about": "The energy to take the kicked atoms far away with every atom frozen, theirs and the slab's, as single points on the r²SCAN structure. The slab and the free atoms are each neutral, and each the lowest that a few starting spins led to. The other methods start from r²SCAN's electronic states, and only rVV10 has long-range dispersion. Nothing relaxes, so it's more than a desorption energy.", "eV": {"r²SCAN": 4.82, "r²SCAN+rVV10": 5.09, "PBEsol": 4.69, "RPBE": 3.73, "HSE06": 4.87}, "the_methods": "agree that it costs energy", "spread_eV": 1.36, "spread_%_of_r²SCAN's": 28.2, "moments_in_r²SCAN_μB": {"free GeCl": 1, "the slab that is left": 0.99}}, "trials_in_r²SCAN": [{"kick_eV": 6.247, "outcome": "GeCl comes clear, but would fall back", "after_fs": 301, "steps_calculated": 75, "highest_rise_of_the_group's_centre_Å": 4.49, "kinetic_energy_along_the_normal_eV": 0.27, "binding_that_remains_eV": 0.42, "spare_eV": -0.14, "gained_by_changes_of_spin_state_eV": 0.04, "drift_of_the_total_energy_%_of_the_kick": -0.2}, {"kick_eV": 6.591, "outcome": "GeCl leaves", "after_fs": 225, "steps_calculated": 59, "highest_rise_of_the_group's_centre_Å": 4.27, "kinetic_energy_along_the_normal_eV": 0.76, "binding_that_remains_eV": 0.38, "spare_eV": 0.37, "gained_by_changes_of_spin_state_eV": 0.05, "drift_of_the_total_energy_%_of_the_kick": 0.0}, {"kick_eV": 7.049, "outcome": "GeCl leaves", "after_fs": 194, "steps_calculated": 61, "highest_rise_of_the_group's_centre_Å": 4.39, "kinetic_energy_along_the_normal_eV": 1.68, "binding_that_remains_eV": 0.43, "spare_eV": 1.23, "gained_by_changes_of_spin_state_eV": 0.03, "drift_of_the_total_energy_%_of_the_kick": 0.2}], "the_slowest_flight_that_left": {"about": "In r²SCAN, after the kick of 6.591 eV. The rise, the kinetic energy and the pull are along the normal, for the centre of mass of the kicked atoms with any ligands that hung on them, less any that have broken away. Their moment is that within the PAW spheres, which hold only part of it.", "columns": ["fs", "rise_Å", "kinetic_energy_eV", "the_cell's_potential_energy_eV", "pull_back_eV_per_Å", "moment_μB"], "rows": [[15.8, 0.53, 5.78, 0.79, 2.77, 0.0], [32.64, 1.03, 4.13, 2.25, 3.53, 0.0], [51.77, 1.5, 2.9, 3.23, 1.84, 0.0], [78.95, 2.08, 2.25, 3.59, 0.82, 0.1], [105.03, 2.57, 1.83, 3.84, 0.85, 0.02], [131.23, 3.02, 1.45, 4.13, 0.85, 0.0], [166.52, 3.54, 1.04, 4.69, 0.7, 0.0], [202.25, 4.0, 0.83, 4.95, 0.31, 0.24]], "hardest_pull_eV_per_Å": 3.54, "at_a_rise_of_Å": 0.95, "as_GeCl_comes_clear": {"angle_from_the_normal_deg": 12, "kinetic_energy_of_its_sideways_motion_eV": 0.03, "kinetic_energy_of_its_rotation_and_vibration_eV": 0.19, "kinetic_energy_of_the_slab_eV": 0.66, "largest_move_of_an_atom_of_the_slab_Å": 1.2}}, "tests_of_the_method": {"The frozen removal energy in r²SCAN on a Γ-centred 3×3 mesh": {"eV": 4.83, "difference_eV": 0.01, "difference_%": 0.1}}, "structure": {"about": "In Å, with atoms counted from 0.", "cell": [[11.313, 0.0, 0.0], [0.0, 11.313, 0.0], [0.0, 0.0, 25.3]], "symbols": ["Ge", "Ge", "Ge", "Ge", "Ge", "Ge", "Ge", "Ge", "Ge", "Ge", "Ge", "Ge", "Ge", "Ge", "Ge", "Ge", "H", "H", "H", "H", "H", "H", "H", "H", "H", "H", "H", "H", "H", "H", "H", "H", "Ge", "Ge", "Ge", "Ge", "Ge", "Ge", "Ge", "Ge", "Ge", "Ge", "Ge", "Ge", "Ge", "Ge", "Ge", "Ge", "Ge", "Ge", "Ge", "Ge", "Ge", "Ge", "Ge", "Ge", "Ge", "Ge", "Ge", "Ge", "Ge", "Ge", "Ge", "Ge", "Ge", "Ge", "Ge", "Ge", "Ge", "Ge", "Ge", "Ge", "Cl", "Cl", "Cl", "Cl", "Cl", "Cl", "Cl", "Cl"], "positions": [[8.485, 5.657, 2.938], [0.0, 8.485, 2.938], [8.485, 0.0, 2.938], [0.0, 2.828, 2.938], [2.828, 5.657, 2.938], [5.657, 8.485, 2.938], [2.828, 0.0, 2.938], [5.657, 2.828, 2.938], [9.899, 4.243, 4.352], [1.414, 7.071, 4.352], [9.899, 9.899, 4.352], [1.414, 1.414, 4.352], [4.243, 4.243, 4.352], [7.071, 7.071, 4.352], [4.243, 9.899, 4.352], [7.071, 1.414, 4.352], [7.63, 4.815, 2.007], [9.34, 6.498, 2.007], [0.842, 9.34, 2.007], [10.472, 7.63, 2.007], [7.648, 10.459, 2.0], [9.322, 0.855, 2.0], [10.459, 1.992, 2.0], [0.855, 3.665, 2.0], [1.992, 4.802, 2.0], [3.665, 6.511, 2.0], [4.802, 7.648, 2.0], [6.511, 9.322, 2.0], [1.974, 10.472, 2.007], [3.683, 0.842, 2.007], [4.815, 1.974, 2.007], [6.498, 3.683, 2.007], [0.019, 5.638, 5.754], [2.85, 8.463, 5.754], [11.294, 0.019, 5.754], [2.806, 2.851, 5.754], [5.638, 5.676, 5.754], [8.463, 8.507, 5.754], [5.676, 11.294, 5.754], [8.507, 2.807, 5.754], [1.413, 4.244, 7.24], [4.244, 7.07, 7.24], [1.416, 9.899, 7.087], [4.242, 1.416, 7.087], [7.073, 4.242, 7.087], [9.899, 7.073, 7.087], [7.07, 9.901, 7.24], [9.9, 1.413, 7.24], [2.828, 5.657, 8.693], [5.657, 8.485, 8.693], [2.829, 0.001, 8.466], [5.657, 2.829, 8.466], [8.486, 5.658, 8.466], [11.314, 8.486, 8.466], [8.485, 0.0, 8.693], [0.0, 2.829, 8.693], [4.303, 4.182, 10.011], [7.132, 7.011, 10.011], [4.182, 9.96, 10.011], [7.01, 1.475, 10.011], [9.839, 4.303, 10.011], [1.354, 7.132, 10.011], [9.96, 9.839, 10.011], [1.475, 1.354, 10.011], [6.178, 5.136, 11.265], [9.007, 7.963, 11.265], [5.136, 0.521, 11.265], [7.964, 3.35, 11.264], [10.793, 6.178, 11.265], [2.307, 9.007, 11.264], [0.521, 10.792, 11.265], [3.35, 2.307, 11.265], [8.483, 8.49, 13.29], [-0.003, 11.318, 13.291], [2.826, 2.833, 13.29], [11.318, 5.653, 13.29], [5.661, 11.31, 13.29], [5.654, 5.662, 13.29], [8.489, 2.825, 13.289], [2.833, 8.482, 13.289]], "held_atoms": [0, 1, 2, 3, 4, 5, 6, 7, 8, 9, 10, 11, 12, 13, 14, 15, 16, 17, 18, 19, 20, 21, 22, 23, 24, 25, 26, 27, 28, 29, 30, 31], "kicked_atoms": [66, 76], "direction_of_the_kick": [0, 0, 1], "moves_of_over_0.2_Å_by_the_end_of_the_trial_at_6.591_eV": {"Ge 42": [0.12, 0.06, 0.17], "Ge 44": [-0.06, -0.12, 0.17], "Ge 48": [0.06, -0.11, 0.18], "Ge 50": [0.17, 0.07, 0.26], "Ge 51": [-0.08, -0.17, 0.26], "Ge 55": [0.11, -0.06, 0.18], "Ge 56": [-0.16, -0.29, 0.3], "Ge 58": [0.44, 0.35, 0.31], "Ge 59": [-0.35, -0.45, 0.31], "Ge 63": [0.29, 0.16, 0.3], "Ge 66": [0.3, -0.3, 4.33], "Ge 67": [-0.21, -0.25, 0.1], "Ge 69": [0.25, 0.21, 0.1], "Ge 71": [0.05, -0.05, 0.94], "Cl 74": [-0.84, 0.84, -0.16], "Cl 75": [-0.31, 0.31, 0.2], "Cl 76": [-1.13, 1.13, 4.13], "Cl 78": [-0.18, 0.06, 0.17], "Cl 79": [-0.06, 0.18, 0.17]}}, "run_times": ["r²SCAN relaxation in VASP (80 atoms): 370 s on 32 vCPUs (AMD EPYC).", "single point in VASP (r²SCAN), 7 runs (78 to 80 atoms): 105 to 557 s each on 32 vCPUs (AMD EPYC, Intel Xeon).", "single points of a free atom or molecule in VASP, in several spin states (r²SCAN), 4 runs (2 atoms): 73 to 89 s each on 16 vCPUs (AMD EPYC).", "a leg of a r²SCAN trajectory in VASP, 7 runs (80 atoms): 1,530 to 5,597 s each on 32 vCPUs (AMD EPYC, Intel Xeon).", "single points in VASP (r²SCAN, r²SCAN+rVV10, PBEsol, RPBE), 2 runs (78 to 80 atoms): 258 to 554 s each on 32 vCPUs (AMD EPYC).", "single points of a free atom or molecule in VASP, in several spin states (r²SCAN, r²SCAN+rVV10, PBEsol, RPBE) (2 atoms): 133 s on 16 vCPUs (Intel Xeon).", "r²SCAN single point in VASP, with Bader's charges by critic2 (80 atoms): 113 s on 32 vCPUs (AMD EPYC).", "single points in VASP (r²SCAN, HSE06), 2 runs (78 to 80 atoms): 886 to 2,556 s each on 32 vCPUs (AMD EPYC, Intel Xeon).", "single points of a free atom or molecule in VASP, in several spin states (r²SCAN, HSE06) (2 atoms): 120 s on 16 vCPUs (AMD EPYC)."]}